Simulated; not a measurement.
{"formula": "Li3BO3", "space_group": "P2_1/c", "property": "point defect", "of": {"defect": "F on O's site", "site": ["O", "4e", 0.4728, 0.1375, 0.4015]}, "method": {"name": "r²SCAN supercell at one k-point, searched from several starting structures in PBEsol, corrected for its size, and set against HSE06's band edges", "program": "VASP 6.6.1, with our DFT code for the band edges and the permittivity, and pydefect 0.10.1 for the correction"}, "notes": ["Charges from +1 to −1 were calculated, in a supercell of 112 atoms whose images lie 9.5 Å apart. There, at one mean-value k-point, away from Γ, VASP relaxed twelve defect structures with PBEsol, and then, with r²SCAN, the best at each charge that the defect held. A relaxation stops, often at its first step in the second functional, once it is predicted to gain under 4 meV more in the first or 8 meV in the second, and that gain is counted. One that runs out of steps may have up to 50 meV left. The size correction (after Kumagai and Oba) uses a static permittivity of 5.3 to 8.5 by axis. Of three sites it is on the one that is lowest at a charge of +1, by 0.07 and 0.10 eV in PBEsol. Its other charges were started only there, and on another site its levels may differ.", "The remaining notes are on the crystal's structure and ground state.", "The gap in r²SCAN is typically 20 to 30% too narrow, by our tests."], "caution": "Some of these results are doubtful; see the notes after them.", "values": {"host_band_gap_eV": 7.27, "stable_charges": [1, -1], "transition_levels": [{"charges": "+1/-1", "above_valence_band_eV": 5.1, "below_conduction_band_eV": 2.17}], "formation_energy_with_fermi_level_at_valence_band_top_eV": {"+1": -2.28, "0": 2.92, "-1": 7.93}, "formation_energy_with_fermi_level_in_mid_gap_eV": 1.35, "growth_for_these_energies": {"favours_the_defect": "most", "chemical_potentials_from_elements_at_0_K_eV": {"F": -5.49, "O": -4.77}, "in_equilibrium_with": ["solid LiB₃ from the Materials Project", "solid B₆O from the Materials Project", "solid LiF from the Materials Project"]}, "capture_of_a_carrier": {"charge_before": -1, "captures": "hole", "zero_phonon_line_eV": 5.0, "relaxation_energy_eV": 2.51, "mean_phonon_energy_meV": 85, "huang_rhys_factor": 29.5, "classical_barrier_to_nonradiative_capture_eV": 0.62, "emission_peak_if_radiative_eV": 2.49, "emission_width_at_300_K_eV": 1.13}}, "structure": {"cell": {"a": 3.24, "b": 9.143, "c": 8.272, "beta": 101}, "sites": [["Li", "4e", 0.0087, 0.2324, 0.4826], ["Li", "4e", 0.2239, 0.0231, 0.8879], ["Li", "4e", 0.4076, 0.5729, 0.8671], ["B", "4e", 0.302, 0.1861, 0.2458], ["O", "4e", 0.1363, 0.1736, 0.7215], ["O", "4e", 0.2725, 0.0935, 0.1118], ["O", "4e", 0.4728, 0.1375, 0.4015]], "relaxed_in": "r²SCAN", "starting_structure": "a measured one from the Crystallography Open Database"}, "ground_state": {"method": "r²SCAN", "program": "our DFT code", "energy_above_hull_meV_per_atom": 0, "magnetic_order": "none"}, "notes_on_the_results": {"notes": ["Aligned by the mean electrostatic potential, HSE06's valence-band top lies 0.88 eV below r²SCAN's, and its conduction-band bottom 0.26 eV above r²SCAN's, whose gap is 6.13 eV with the supercell's settings. Unless it is said below, a deep level stays put while those edges move, so its depth changes by that edge's shift.", "The level (+1/−1) takes more than one electron at once (negative U), and there the charge 0 lies 0.10 eV higher.", "At a charge of +1, it has 1 B at 1.48 Å and 3 Li at 2.06 to 2.18 Å, where O had 1 B at 1.37 Å and 4 Li at 1.94 to 1.97 Å (of which 1 Li is now 2.26 Å away). At a charge of −1, it has 4 Li at 1.78 to 1.88 Å, where O had 1 B at 1.37 Å and 4 Li at 1.94 to 1.97 Å (of which 1 B is now 2.21 Å away), and lies 0.6 Å off the site, and 2 B atoms have moved 0.6 to 0.7 Å off their sites.", "At a charge of −1 the defect can capture a hole from the valence-band top, which frees 5.00 eV. The atoms then move, by 3.8 amu^½ Å in mass-weighted distance, and give 2.51 eV to phonons, so the emission peaks at 2.49 eV. Of that relaxation, 0.44 eV is the correction for the cell's size, mostly for the ions' polarisation beyond it. The motion and its forces are only those within the cell. By the forces that set off that motion, the phonons' mean energy is 85 meV, and so the Huang–Rhys factor is 30. That makes the band 1.09 eV wide at half its height in the cold, and 1.13 eV at 300 K. The two states' parabolas cross 0.62 eV up, which is the classical barrier to capture without light. Any error in HSE06's gap passes into these energies. This capture is at the level (0/−1), 5.00 eV above the valence-band top and 2.27 eV below the conduction-band bottom. That isn't among the levels above, since the state at a charge of 0 misses being stable by 0.10 eV where it comes nearest. In that state, with one unpaired electron and 52% of the atoms' spin on one B, it has 4 Li at 1.85 to 1.97 Å and 1 B at 2.00 Å, where O had 1 B at 1.37 Å and 4 Li at 1.94 to 1.97 Å, and lies 0.4 Å off the site. Stiff modes rule the phonons' mean energy, so the Huang–Rhys factor is a lower bound. The hole is taken from its band's edge, though by this method it first traps itself in this crystal, by 0.97 eV, which would lower the zero-phonon line by as much. In our tests in GaN, this method's emission peaks were 0.15 to 0.9 eV too low.", "F₂ and O₂ are taken as no richer than at 1000 K and 1 bar, and all else is at 0 K. With the Fermi level less than 2.28 eV above the valence-band top its energy is below zero, so it would form until it had pushed the Fermi level back.", "Only the nearest neighbours are listed, so longer bonds may be left out. HSE06 often makes so wide a gap too narrow, by a few tenths of an eV or, in the widest, by over 2 eV, so levels may lie further from one edge or both than is given, and one just inside the true gap may be missed. The edges' error also passes into the formation energies of charged states, and of those with a shallow or localised carrier."], "on_the_method": {"known_error": "Twenty donors' levels were 0.15 eV from measured ones on average, but the seven deeper than 0.1 eV were 0.4 off and the worst 1.4; formation energies were 0.5 eV off for Schottky and Frenkel pairs, nearly all in halides, and a like calculation of neutral oxygen vacancies was 0.8 eV off."}}, "run_times": {"this_property": ["Our DFT code, r²SCAN single point (28 atoms, 48 k-points): 10 s on 4 vCPUs (AMD EPYC).", "Our DFT code, HSE06 single point (28 atoms, 20 k-points): 38 s on 16 vCPUs (AMD EPYC).", "Our DFT code, r²SCAN single point with band energies (28 atoms, 108 k-points, bands at 4 k-points): 7 s on 16 vCPUs (AMD EPYC).", "Our DFT code, r²SCAN DFPT Γ-point phonons, permittivity and Born charges with their ground state (28 atoms, 48 k-points, further k-points of its own for the field's response): 37 s on 16 vCPUs (AMD EPYC).", "pydefect, finite-size charge corrections, 12 runs: 2 to 3 s each on 4 vCPUs, summing to 26 s.", "Its runs, timed or not, include those on the perfect crystal, and any on an element, but not those behind its hull of competing phases."]}}